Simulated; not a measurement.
{"formula": "Ta2Co2Rh", "space_group": "P4/mbm", "property": "magnetocrystalline anisotropy and orbital moments", "method": {"name": "r²SCAN with spin–orbit coupling, by second variation with a local stand-in for r²SCAN's exchange–correlation kernel in the spins' response", "program": "dft", "known_error": "On 20 ferromagnetic metals in our tests, given their measured structures and orders, it had the measured easy direction for 15 and the anisotropy constant within a factor of two for 10, but another order can reverse its sign."}, "notes": ["Orbital moments are means over a site's atoms, within atomic spheres, in second variation, and positive where parallel to the atom's spin.", "The finest k-mesh has 6,912 points, with 85 empty bands and a smearing of 0.1 eV.", "The anisotropy is for 0 K, and includes the dipolar energy. We haven't tested the orbital moments against measurements.", "The remaining notes are on the crystal's structure and ground state.", "r²SCAN puts the magnetic metals Cr, Fe and Co too low in energy beside many of their compounds, so one that has been made can seem unstable, most of all where that element is among its competing phases.", "r²SCAN can give a metal moments that are too large, or that the real one lacks, and can choose the wrong order."], "caution": "Some of these results are doubtful; see the notes after them.", "values": {"anisotropy_constant_MJ_per_m3": -2.89, "anisotropy_energy_meV_per_magnetic_atom": -0.63, "easy_plane_at_right_angles_to": "c", "direction_is_clear_of_the_k_point_error": true, "orbital_moments_μB": {"spins along c": {"Co": 0.033}, "spins along a": {"Co": 0.032}}}, "structure": {"cell": {"a": 6.826, "c": 2.979}, "sites": [["Ta", "4g", 0.1737, 0.6737, 0], ["Co", "4h", 0.373, 0.873, 0.5], ["Rh", "2b", 0, 0, 0.5]], "relaxed_in": "r²SCAN", "starting_structure": "a calculated one from the Alexandria database"}, "ground_state": {"method": "r²SCAN", "program": "dft", "energy_above_hull_meV_per_atom": 65, "magnetic_order": "antiferromagnetic"}, "notes_on_the_results": {"notes": ["In the calculated order, spins are parallel out to 2.98 Å, and opposed in all of the Co–Co pairs at 3.80 Å and in none at 3.86 Å. The real crystal's pattern can be another.", "Spin–orbit coupling is added to the collinear state by second variation. In r²SCAN the spin moments within atomic spheres are Co ±0.56 μB.", "The spins lie in the plane at right angles to c. Along c they cost 0.63 meV per magnetic atom more, so K = −2.89 MJ/m³, to within about 0.25 from the k-points and their smearing.", "In meV per magnetic atom, the energy along a less that along c is made of −0.63 from spin–orbit coupling in second variation and +0.00 from the dipolar fields of every atom's moment (without a sample's shape). Half the change in each element's spin–orbit energy is Ta −0.45, Co −0.10, Rh +0.06. That splits what two elements cause together equally between them, and would add up to the first part if second order were exact.", "The DFT code's own check of how the spins respond is poor here, so second variation may be far off a self-consistent result."]}, "run_times": {"this_property": ["r²SCAN single point with force-theorem magnetic anisotropy, 3 runs (10 atoms, 256 k-points, spin-polarised): from 81 s (2,048-point k-mesh for the non-self-consistent bands) to 3.1 min (6,912-point k-mesh for the non-self-consistent bands) on 16 vCPUs, summing to 6.2 min.", "pymatgen, Ewald sums of magnetic dipoles: 1 s on 4 vCPUs (Intel Xeon).", "Together these used 98 vCPU-minutes."]}}